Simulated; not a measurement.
{"formula": "FeCrO2Br2", "space_group": "Pmm2", "property": "band gap", "method": {"name": "HSE06, without phonons or spin–orbit coupling", "program": "dft", "known_error": "In our tests on 44 magnetic insulators of 3d metals, HSE06 missed the measured gap, mostly an edge of absorption, by 0.7 eV on average, and was usually too wide."}, "notes": ["The least direct gap is taken within one spin.", "Whether the gap is direct is judged in the zone of the magnetic cell, which is twice as large as the crystal's primitive cell and folds its bands.", "The remaining notes are on the crystal's structure and ground state.", "r²SCAN+U+rVV10 can choose the wrong magnetic order, or give one to a crystal that really has none."], "values": {"band_gap_eV": 2.26, "gap_type": "between opposite spins", "least_direct_gap_eV": 2.28, "sizes_of_the_largest_moments_within_atomic_spheres_μB": {"Fe": 3.93, "Cr": 2.48, "O": 0.21, "Br": 0.2}}, "structure": {"cell": {"a": 3.342, "b": 3.839, "c": 8.292}, "sites": [["Fe", "1a", 0, 0, 0], ["Cr", "1d", 0.5, 0.5, 0.2043], ["O", "1b", 0, 0.5, 0.0593], ["O", "1c", 0.5, 0, 0.1507], ["Br", "1b", 0, 0.5, 0.4247], ["Br", "1c", 0.5, 0, 0.7726]], "relaxed_in": "r²SCAN+U+rVV10 (U = 2.5 eV on Fe and 1 eV on Cr)", "starting_structure": "a calculated one from the Open Quantum Materials Database"}, "ground_state": {"method": "r²SCAN+U+rVV10", "program": "dft", "energy_above_hull_meV_per_atom": 61, "band_gap_eV": 1.35, "magnetic_order": "ferrimagnetic"}, "notes_on_the_results": {"notes": ["The valence top is in the majority spin, and the conduction bottom in the other."]}, "run_times": {"this_property": ["HSE06 single point with band energies (12 atoms, 32 k-points, bands at 1 k-point, spin-polarised): 17 s on 16 vCPUs (AMD EPYC)."]}}